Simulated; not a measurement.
{"formula": "TcSi", "space_group": "P2_13", "property": "Bader charges", "method": {"name": "r²SCAN, with Bader's analysis of the density", "program": "our DFT code", "known_error": "In our tests on over 100 crystals, our DFT code's and VASP's mean charges of an element differed by 0.01 e in the median, and by about 0.3 e at most, in perchlorates, where our DFT code's match a calculation with all the electrons."}, "notes": ["A Bader charge is not an oxidation state: in a salt it's usually smaller, and in an alloy it also counts how the atoms share the space.", "Our own script averages the atoms' charges, and gives any maximum of the density on a bond between two like atoms of a non-metal or metalloid to those atoms.", "Electrons between the atoms, as in an electride, count as an atom's unless the density has a maximum there."], "values": {"mean_charges_e": {"Tc": -0.3, "Si": 0.3}, "mean_basin_volumes_Å3": {"Tc": 15.1, "Si": 11.6}}, "structure": {"cell": {"a": 4.745}, "sites": [["Tc", "4a", 0.1153, 0.1153, 0.1153], ["Si", "4a", 0.4051, 0.4051, 0.4051]], "relaxed_in": "r²SCAN", "starting_structure": "a calculated one from the Materials Project"}, "ground_state": {"method": "r²SCAN", "program": "our DFT code", "energy_above_hull_meV_per_atom": 0, "magnetic_order": "none"}, "run_times": {"this_property": ["Our DFT code, r²SCAN single point with Bader charges (8 atoms, 864 k-points): 30 s on 4 vCPUs (AMD EPYC)."]}}